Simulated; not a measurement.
{"formula": "BaPd(SO4)2", "space_group": "C2/m", "property": "point defect", "of": {"defect": "Ba vacancy"}, "method": {"name": "HSE06 supercell at one k-point, with the atoms held where r²SCAN left them after a search in PBEsol, and corrected for its size", "program": "VASP 6.6.1, with our DFT code for the band gap and the permittivities, and pydefect 0.10.1 for the correction", "known_error": "This sort of defect wasn't checked systematically, but donors' levels deeper than 0.1 eV were 0.3 eV from measured ones on average, and anion vacancies' 0.5 eV; it binds localised holes less deeply than our study in r²SCAN, by up to 2 eV in the widest gaps."}, "notes": ["Charges from +2 to −2 were calculated, in a supercell of 48 atoms whose images lie 9.6 Å apart. There, at one mean-value k-point, away from Γ, VASP relaxed 29 defect structures with PBEsol, and then, with r²SCAN, the best at each charge that the defect held. A relaxation stops, often at its first step in the second functional, once it is predicted to gain under 4 meV more in the first or 8 meV in the second, and that gain is counted. One that runs out of steps may have up to 50 meV left. The size correction (after Kumagai and Oba) uses a static permittivity of 4.9 to 8.3 by axis.", "In such a compound of Pd, HSE06's gap may be too wide as well as too narrow, and the levels' depths err with it.", "The remaining notes are on the crystal's structure and ground state.", "In our tests on compounds of Rh, Ir, Pd, Pt or Au with oxygen or a halogen, the gap in r²SCAN was typically 30 to 50% narrower than HSE06's, which may itself be too wide."], "caution": "Some of these results are doubtful; see the notes after them.", "values": {"host_band_gap_eV": 3.33, "stable_charges": [0, -1, -2], "further_charges_may_be_stable": true, "transition_levels": [{"charges": "0/-1", "above_valence_band_eV": null, "below_conduction_band_eV": null}, {"charges": "-1/-2", "above_valence_band_eV": 1.4, "below_conduction_band_eV": 1.93}]}, "structure": {"cell": {"a": 10.408, "b": 5.069, "c": 8.14, "beta": 118.7}, "sites": [["Ba", "2a", 0, 0, 0], ["Pd", "2c", 0, 0, 0.5], ["S", "4i", 0.406, 0, 0.232], ["O", "4i", 0.285, 0, 0.2724], ["O", "4i", 0.3637, 0, 0.0317], ["O", "8j", 0.0027, 0.2606, 0.314]], "relaxed_in": "r²SCAN", "starting_structure": "a calculated one from the Alexandria database"}, "ground_state": {"method": "r²SCAN", "program": "our DFT code", "energy_above_hull_meV_per_atom": 25, "magnetic_order": "none"}, "notes_on_the_results": {"notes": ["VASP then ran HSE06 on three of the defect's structures and on the perfect cell, with the atoms held. Those are the states that were stable in r²SCAN or might become so, and the hybrid hasn't tested any other charge. The valence-band top is the perfect cell's highest level, moved by r²SCAN's step from its k-point to the true top, and the gap of 3.3 eV is HSE06's by our DFT code.", "As the Fermi level rises through the gap, the defect's charge goes from 0 to −1, then −2. (0/−1) isn't settled: at a charge of 0, a further hole may well be held like the one before it, but this method can't show by how much. (−1/−2) lies 1.40 eV above the valence-band top and 1.93 eV below the conduction-band bottom. It isn't known whether the defect can turn positive.", "Counting from the valence-band top, the study from r²SCAN's energies, in the same gap, has (0/−1) not settled; (−1/−2) at 2.25 eV. That study's energy at a charge of −1 isn't plain r²SCAN's, whose self-interaction tends to spread a carrier. The trapped hole's energy is taken from its orbital, as calculated in the same structure without that carrier.", "At a charge of −2, its 10 nearest O (at first 2.72 to 2.98 Å away) move by up to 0.3 Å outwards and 0.1 Å inwards. At a charge of −1, with one unpaired electron and 55% of the atoms' spin on one Pd, its 10 nearest O (at first 2.72 to 2.98 Å away) move by up to 0.3 Å outwards.", "With self-interaction taken out, the study in r²SCAN traps a hole 2.25 eV from the valence-band top, at a charge of −1. Methods can differ by half an eV or more on such a carrier, even on one structure.", "At a charge of +2 and 0 at least one starting structure didn't settle, or rearranged the whole cell, and is left out. At a charge of 0 or above, the vacancy's holes can bond the anions around it in many ways. So further starting structures brought those anions together, or moved one towards the empty site. The most promising new structures, if any, were also relaxed in r²SCAN, and count where it finds them clearly lower. A still lower one isn't ruled out."]}, "run_times": {"this_property": ["Our DFT code, r²SCAN single point (12 atoms, 60 k-points): 12 s on 4 vCPUs (Intel Xeon).", "Our DFT code, HSE06 single point with band energies (12 atoms, 60 k-points, bands at 2 k-points): 52 s on 16 vCPUs (Intel Xeon).", "Our DFT code, r²SCAN single point with band energies (12 atoms, 100 k-points, bands at 4 k-points): 12 s on 4 vCPUs (Intel Xeon).", "Our DFT code, r²SCAN DFPT Γ-point phonons, permittivity and Born charges with their ground state (12 atoms, 100 k-points, further k-points of its own for the field's response): 56 s on 16 vCPUs (Intel Xeon).", "pydefect, finite-size charge corrections, 31 runs: 2 to 5 s each on 4 vCPUs, summing to 93 s.", "Its runs, timed or not, include those on the perfect crystal, and the semilocal search for the defect's structures."]}}